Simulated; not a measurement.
{"formula": "Y2IrTe", "space_group": "R3m", "property": "plasma frequency and Fermi velocity", "method": {"name": "r²SCAN+rVV10", "program": "The DFT code and BoltzTraP2 26.3.1", "known_error": "In our tests on 28 metals, its plasma frequencies missed the measured ones by 13% in the median and were mostly too high, most of all in the magnets Fe and FeSn, at 1.7 and 2.6 times the measured."}, "notes": ["BoltzTraP2 interpolated the bands from 213 irreducible k-points. The sums over the Fermi surface are at 300 K, without spin–orbit coupling. The plasma frequency is Drude's, unscreened. All electrons are taken to have one mean free path λ, which isn't calculated. Correlations that make electrons heavier are left out."], "values": {"plasma_frequency_eV": 3.27, "rms_fermi_velocity_1e5_m_per_s": 4.0, "resistivity_times_mean_free_path_1e-16_ohm_m2": 20.4, "lowest_plasma_frequency_eV": 3.09, "highest_plasma_frequency_eV": 3.35, "resistivity_times_mean_free_path_along_best_axis_1e-16_ohm_m2": 17.2, "resistivity_times_mean_free_path_along_worst_axis_1e-16_ohm_m2": 32.4}, "structure": {"cell": {"a": 4.13, "c": 21.439}, "sites": [["Y", "3a", 0, 0, 0], ["Y", "3a", 0, 0, 0.1957], ["Ir", "3a", 0, 0, 0.5962], ["Te", "3a", 0, 0, 0.4322]], "relaxed_in": "r²SCAN+rVV10", "starting_structure": "a calculated one from the Alexandria database"}, "ground_state": {"method": "r²SCAN+rVV10", "program": "dft", "energy_above_hull_meV_per_atom": 107, "magnetic_order": "none"}, "notes_on_the_results": {"notes": ["The plasma frequency is 3.35 eV in the ab plane and 3.09 along c, with a root mean square of 3.27. On their own k-mesh, these sums have 0.68 states per eV and atom at the Fermi level.", "The resistivity times λ is 17.2 × 10⁻¹⁶ Ω m² in the ab plane and 32.4 along c, with a harmonic mean of 20.4."]}, "run_times": {"this_property": ["r²SCAN+rVV10 single point with band energies, 2 runs (4 atoms, 500 k-points): 11 s (bands at 98 k-points) and 13 s (bands at 213 k-points) on 4 vCPUs (AMD EPYC).", "r²SCAN+rVV10 single point with band energies (4 atoms, 500 k-points, bands at 320 k-points): 10 s on 16 vCPUs (AMD EPYC).", "BoltzTraP2, band interpolation and Boltzmann transport, 2 runs (4 atoms, 1 band): 3 s (98 irreducible k-points) and 3 s (213 irreducible k-points) on 4 vCPUs (AMD EPYC).", "Together these used 4.7 vCPU-minutes."]}}